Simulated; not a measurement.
{"formula": "Er3Ni7B2", "space_group": "P6_3/mmc", "property": "optical response and colour of a metal", "method": {"name": "r²SCAN", "program": "our DFT code", "known_error": "In our tests on 21 metals, its reflectance near 633 nm missed the measured one by 4 percentage points in the median, but by 19 to 28 in copper, TiN and AuAl₂, and in an earlier test by 38 in VN."}, "notes": ["The spectrum is that of independent particles, without local fields or spin–orbit coupling. The free electrons' damping isn't calculated, but taken as 0.1 eV. The transitions between bands are smeared by 0.1 eV, and their lifetimes, which would smooth peaks and dips, are left out.", "A reflectance is a flat surface's at normal incidence, and the colour is that of its mirror reflection in daylight. They and ε are means over polarisations. The film is free-standing and has that mean ε, and the sunlight is AM1.5G. The sphere is far smaller than the wavelength, and a value for a range is a mean over photon energy.", "The 4f electrons of Er are held in the core, so every transition from or to them is missing.", "The lowest plasmon is taken as the first energy at which ε₁ rises through zero with an ε₂ under 2, or under 5 if that zero is sharp. The strongest peak of energy loss can lie far higher. Over 8 eV ε₁ often grazes zero, so the plasmon can be many eV wide, and another zero could have counted. Its energy hasn't been tested against measurement.", "The remaining notes are on the crystal's structure and ground state.", "Er is calculated as trivalent, with its 4f electrons held in the core, so their moment and levels are left out. Its PAW file is pslibrary's, regenerated with an added f projector that was set by agreement with VASP."], "structure": {"cell": {"a": 5.006, "c": 14.109}, "sites": [["Er", "2c", "1/3", "2/3", 0.25], ["Er", "4f", "1/3", "2/3", 0.0322], ["Ni", "2a", 0, 0, 0], ["Ni", "12k", 0.1655, 0.331, 0.6485], ["B", "2b", 0, 0, 0.25], ["B", "2d", "1/3", "2/3", 0.75]], "relaxed_in": "r²SCAN", "starting_structure": "a calculated one from the Materials Project"}, "values": {"unscreened_plasma_energy_of_free_electrons_eV": 2.77, "least_unscreened_plasma_energy_over_polarisations_eV": 2.45, "polarisation_of_plasmon_and_onset": "along c", "lowest_plasmon_eV": 10.94, "interband_onset_eV": null, "reflectance_percent": {"450 nm": 54, "550 nm": 55, "633 nm": 60, "650 nm": 60}, "permittivity_at_633_nm": {"ε1": -4.7, "ε2": 23}, "interband_ε2": {"0.5 eV": 47, "0.75 eV": 60, "1 eV": 52, "1.25 eV": 38, "1.5 eV": 32, "2 eV": 22, "3 eV": 12, "5 eV": 6.9}, "plasmonic_quality_−ε1/ε2_at_633_nm": 0.2, "colour_CIELAB": {"L*": 80, "a*": 3, "b*": 3, "C*": 4}, "sunlight_absorbed_by_an_opaque_piece_percent": 40, "daylight_through_a_10_nm_film_percent": 23, "width_of_hyperbolic_range_eV": 0.0, "absorption_of_a_small_sphere_in_water_um2_per_um3": {"400 to 700 nm": 16, "700 to 1350 nm": 4.2}, "mean_interband_ε2_from_800_to_2500_nm": 46}, "ground_state": {"method": "r²SCAN", "program": "our DFT code", "energy_above_hull_meV_per_atom": 0, "magnetic_order_without_4f_moments": "none"}, "notes_on_the_results": {"notes": ["The free electrons' plasma energy is 2.77 eV (2.5 across c and 3.3 along c). The plasmon is given for light polarised along c, where the crystal conducts best. That polarisation's ε₁ first rises through zero at 0.51 eV, but with an ε₂ of 65 that is too damped to count as a plasmon. The lowest zero that is sharp, or has little loss, is the plasmon at 10.94 eV.", "Up to 8 eV, the mean ε₂ of the transitions between bands has a local peak of 58 at 0.8 eV. For light polarised along c, the ε₂ of the transitions between bands is already over 1 at 0.3 eV, the lowest energy that is looked at, so no onset is given. A clear window, in which it stays under 1 just above the plasmon, is looked for only where the plasmon lies under 5 eV.", "At 633 nm, depending on the polarisation, it reflects 58% across c and 62% along c, a contrast of 4 points.", "The absorption of a small sphere of it in water has no strong, clear peak between 0.5 and 5 eV, but rises to 75 μm² per μm³ by 5 eV. The sphere's plasmon needs ε₁ near −3.5 and a small ε₂.", "From 1.06 eV to 1.40 eV, ε₁ is negative for one polarisation and positive for another, and that is the widest of several such stretches. But to count as hyperbolic it has to be larger in size than ε₂ in both, and no such range is 0.05 eV wide. Within that stretch it comes nearest at 1.16 eV, where ε is −4.9 + 40i across c and 3.9 + 44i along c."]}, "run_times": {"this_property": ["Our DFT code, r²SCAN single point with independent-particle optics (24 atoms, 243 k-points, 365 bands, k·p interpolation between the k-points): 10 min on 4 vCPUs (Intel Xeon)."]}}